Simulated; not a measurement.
{"material": "amorphous Hf₀.₆Ga₀.₄O₁.₁N₀.₄₇ on InAs", "family": "amorphous insulators on silicon, germanium and other cubic channels", "design": {"channel": "InAs", "host": "Hf", "guest": "Ga", "share": 0.4, "nitrogen": 0.3}, "what": "one periodic stack of amorphous Hf₀.₆Ga₀.₄O₁.₁N₀.₄₇ and InAs(001), with two interfaces", "formula": "Ga26Hf39In48As40N34O78", "method": "A stack is periodic, with two abrupt interfaces on InAs(001), and has no native oxide, interlayer, hydrogen or fixed charge. Both of the channel's faces end in In. The insulator has just enough extra anions to take the electrons of the faces' cut bonds. The insulator was melted and quenched between the faces by the learned potential PET-MAD, with every mass set to 25 u, under restraints that keep the channel whole, its back bonds free of anions, the anions apart and the film unpolarised. Then r²SCAN relaxed it for up to about eight steps at one k-point, with the channel's inner planes held, and lined up the two sides by the potentials at their atoms. The insulator's edges are medians over 6 cells of the glass alone, which PET-MAD quenched and r²SCAN relaxed. They are from PBE0 with 1/ε∞ of exact exchange, in one snapshot of PET-MAD's zero-point and 300 K vibrations. The channel's edges are HSE06's at r²SCAN's lattice, with the valence edge raised as spin–orbit coupling raises r²SCAN's. The code is our DFT code, but for the channel's lattice and spin–orbit shift and the glass's ε∞, which are VASP's.", "check_against_measurements": {"summary": "This method failed its check, against internal photoemission from one group on 12 channels and photoemission from seven groups on silicon. Between channels, a change in the insulator's conduction edge over the channel's valence edge was 0.68 eV off (root mean square), where 0.5 was allowed and predicting no change gives 0.70. A change of insulator was 0.69 eV off for electrons, against 0.64, and 0.87 for holes, against 0.92. Without silica, both were about twice as far off as predicting no change. Against internal photoemission, the conduction edges of insulators other than silica lay 0.5 eV too low on silicon, on average, and 0.5 eV too high on germanium. Barriers for holes were 0.7 eV too high on average, and Al₂O₃'s and HfO₂'s on silicon 0.9 to 2.3 eV too high. Nine of the alloy channels weren't compared, SiGe among them. The channel's gap, which the barrier for electrons subtracts, is unchecked, as are the density, the permittivity and the bonds.", "properties": {}}, "caveats": ["The potential feels no long-range field, and it sets where the ions near the interface end up, and so the interface's dipole. Melting eight pairs again in r²SCAN moved their mean barriers by up to 0.7 eV, and the standard errors leave that out.", "A stack has a gap if r²SCAN gives it over 0.3 eV at its one k-point. The others are averaged in, and the mean is unsound if they are the majority.", "By our own rule, a cell is partly crystallised if its cations' strongest Bragg peak is over half a perfect crystal's. Glassy ones have 0.15 to 0.4 of it, and some lie between.", "The hybrid's gaps of these glasses can miss those of real films by about 2 eV either way. Silica's is 9.9 eV against a measured 8.9 (Afanas'ev and Stesmans, 2000)."], "this_stack": {"electron_barrier_ev": 2.229, "hole_barrier_ev": 1.852, "r2scan_gap_at_one_k_point_ev": 1.227}, "mean_of_all_stacks": {"electron_barrier_ev": 2.552, "hole_barrier_ev": 1.527, "percent_with_a_gap": 90.0}, "partly_crystallised": false, "strongest_bragg_peak_of_the_cations": 0.271, "mean_atom_of_the_channel_faces": {"bonds_to_insulator_anions": 2.375, "bonds_to_insulator_cations": 0.188, "bonds_along_the_face": 0.0, "share_with_under_four_bonds": 0.062}, "largest_force_left_ev_angstrom": 0.157, "quench_ps": 14.4, "structure_from_learned_potential": {"lattice_angstrom": [[12.219, 0.0, 0.0], [0.0, 12.219, 0.0], [0.0, 0.0, 32.762]], "sites_fractional": [["In", 0.0287, 0.028, 0.4479], ["In", 0.2533, 0.2619, 0.4697], ["In", 0.0434, 0.5277, 0.455], ["In", 0.2813, 0.743, 0.4751], ["In", 0.4923, 0.9881, 0.4734], ["In", 0.7197, 0.2267, 0.4837], ["In", 0.4804, 0.4826, 0.4729], ["In", 0.7313, 0.7449, 0.4663], ["As", 0.1439, 0.3778, 0.414], ["As", 0.3794, 0.1274, 0.4257], ["As", 0.1446, 0.8668, 0.4201], ["As", 0.3838, 0.6225, 0.4191], ["As", 0.6232, 0.3654, 0.4281], ["As", 0.8573, 0.1348, 0.4232], ["As", 0.6164, 0.8776, 0.421], ["As", 0.8796, 0.6393, 0.4209], ["In", 0.9982, 0.2536, 0.3748], ["In", 0.2566, 0.0047, 0.3734], ["In", 0.0047, 0.7576, 0.3724], ["In", 0.2591, 0.5085, 0.37], ["In", 0.5015, 0.2508, 0.3751], ["In", 0.7486, 0.0013, 0.374], ["In", 0.5012, 0.7501, 0.372], ["In", 0.7525, 0.4998, 0.3771], ["As", 0.125, 0.125, 0.3263], ["As", 0.375, 0.375, 0.3263], ["As", 0.125, 0.625, 0.3263], ["As", 0.375, 0.875, 0.3263], ["As", 0.625, 0.125, 0.3263], ["As", 0.875, 0.375, 0.3263], ["As", 0.625, 0.625, 0.3263], ["As", 0.875, 0.875, 0.3263], ["In", 0.0, 0.0, 0.2797], ["In", 0.25, 0.25, 0.2797], ["In", 0.0, 0.5, 0.2797], ["In", 0.25, 0.75, 0.2797], ["In", 0.5, 0.0, 0.2797], ["In", 0.75, 0.25, 0.2797], ["In", 0.5, 0.5, 0.2797], ["In", 0.75, 0.75, 0.2797], ["As", 0.125, 0.375, 0.2331], ["As", 0.375, 0.125, 0.2331], ["As", 0.125, 0.875, 0.2331], ["As", 0.375, 0.625, 0.2331], ["As", 0.625, 0.375, 0.2331], ["As", 0.875, 0.125, 0.2331], ["As", 0.625, 0.875, 0.2331], ["As", 0.875, 0.625, 0.2331], ["In", 0.0, 0.25, 0.1865], ["In", 0.25, 0.0, 0.1865], ["In", 0.0, 0.75, 0.1865], ["In", 0.25, 0.5, 0.1865], ["In", 0.5, 0.25, 0.1865], ["In", 0.75, 0.0, 0.1865], ["In", 0.5, 0.75, 0.1865], ["In", 0.75, 0.5, 0.1865], ["As", 0.125, 0.125, 0.1399], ["As", 0.375, 0.375, 0.1399], ["As", 0.125, 0.625, 0.1399], ["As", 0.375, 0.875, 0.1399], ["As", 0.625, 0.125, 0.1399], ["As", 0.875, 0.375, 0.1399], ["As", 0.625, 0.625, 0.1399], ["As", 0.875, 0.875, 0.1399], ["In", 0.9996, 0.0011, 0.0942], ["In", 0.2563, 0.2423, 0.0936], ["In", 0.0076, 0.4913, 0.095], ["In", 0.2498, 0.7536, 0.0931], ["In", 0.497, 0.0041, 0.0911], ["In", 0.7472, 0.2539, 0.0923], ["In", 0.4994, 0.5025, 0.0928], ["In", 0.7478, 0.7529, 0.0929], ["As", 0.1195, 0.3567, 0.0483], ["As", 0.3898, 0.1467, 0.0411], ["As", 0.1379, 0.8956, 0.0467], ["As", 0.3791, 0.6338, 0.0469], ["As", 0.6318, 0.3873, 0.0434], ["As", 0.8757, 0.1269, 0.0463], ["As", 0.6118, 0.8659, 0.0456], ["As", 0.8892, 0.6239, 0.0502], ["In", 0.0019, 0.2367, 0.9934], ["In", 0.2624, 0.0265, 0.9941], ["In", 0.0163, 0.7556, 0.0081], ["In", 0.2679, 0.4746, 0.0131], ["In", 0.5081, 0.2925, 0.9862], ["In", 0.7454, 0.9958, 0.0062], ["In", 0.4918, 0.7417, 0.9856], ["In", 0.7445, 0.5386, 0.001], ["O", 0.1367, 0.4398, 0.7562], ["Hf", 0.6124, 0.6332, 0.847], ["Hf", 0.1389, 0.6781, 0.8533], ["Ga", 0.0349, 0.96, 0.8381], ["O", 0.487, 0.3653, 0.6296], ["O", 0.1238, 0.7624, 0.9526], ["O", 0.1253, 0.2103, 0.7155], ["Hf", 0.9206, 0.7071, 0.6754], ["O", 0.8251, 0.2175, 0.8716], ["N", 0.9296, 0.9022, 0.8018], ["Hf", 0.5091, 0.3154, 0.6896], ["Hf", 0.0588, 0.1776, 0.5299], ["N", 0.2831, 0.1616, 0.7601], ["Ga", 0.0566, 0.6501, 0.5416], ["N", 0.9945, 0.2709, 0.6354], ["O", 0.6273, 0.6364, 0.4963], ["O", 0.8989, 0.2847, 0.7096], ["O", 0.0084, 0.5919, 0.8189], ["Hf", 0.5293, 0.9862, 0.9263], ["O", 0.3998, 0.6219, 0.5134], ["Ga", 0.0847, 0.3733, 0.6061], ["Ga", 0.4325, 0.669, 0.63], ["O", 0.5051, 0.2331, 0.7453], ["O", 0.3678, 0.8034, 0.6434], ["O", 0.6738, 0.1713, 0.5969], ["O", 0.7957, 0.849, 0.5159], ["O", 0.1738, 0.6324, 0.7123], ["O", 0.938, 0.6261, 0.7335], ["Hf", 0.994, 0.2428, 0.8533], ["O", 0.809, 0.4725, 0.7823], ["Hf", 0.5586, 0.5863, 0.717], ["O", 0.3217, 0.402, 0.5047], ["Hf", 0.1536, 0.6081, 0.6442], ["Ga", 0.3838, 0.8791, 0.5679], ["O", 0.1982, 0.4722, 0.9528], ["Hf", 0.4153, 0.1827, 0.7994], ["O", 0.7761, 0.0122, 0.8486], ["Ga", 0.4082, 0.8212, 0.8503], ["Hf", 0.2859, 0.8204, 0.9296], ["Ga", 0.7597, 0.996, 0.5319], ["O", 0.139, 0.0042, 0.7967], ["Ga", 0.1322, 0.8801, 0.6874], ["O", 0.9274, 0.4104, 0.874], ["N", 0.5827, 0.0833, 0.8812], ["Ga", 0.1299, 0.1383, 0.7694], ["O", 0.4241, 0.6999, 0.7232], ["Hf", 0.2739, 0.1215, 0.6937], ["N", 0.1737, 0.649, 0.5821], ["O", 0.5351, 0.8976, 0.7338], ["O", 0.6912, 0.6764, 0.7334], ["N", 0.3541, 0.901, 0.5082], ["Hf", 0.6966, 0.8499, 0.7131], ["O", 0.7045, 0.0226, 0.7073], ["O", 0.8798, 0.7623, 0.9643], ["O", 0.8531, 0.1051, 0.6423], ["N", 0.0345, 0.4927, 0.6434], ["O", 0.0086, 0.2165, 0.7927], ["N", 0.9948, 0.8222, 0.5675], ["Hf", 0.4988, 0.2333, 0.8948], ["O", 0.4022, 0.9145, 0.8942], ["Hf", 0.8845, 0.4311, 0.5324], ["N", 0.0791, 0.7652, 0.6522], ["Hf", 0.2637, 0.3427, 0.7447], ["O", 0.5012, 0.9771, 0.5826], ["O", 0.1226, 0.14, 0.969], ["N", 0.6263, 0.3159, 0.9272], ["O", 0.8507, 0.1743, 0.9483], ["O", 0.6572, 0.6691, 0.9768], ["N", 0.8588, 0.8392, 0.7039], ["O", 0.4859, 0.2328, 0.5622], ["N", 0.1551, 0.6108, 0.4989], ["Hf", 0.8618, 0.2202, 0.5915], ["Ga", 0.3192, 0.5913, 0.7117], ["Hf", 0.3469, 0.5111, 0.9225], ["Hf", 0.9915, 0.8034, 0.9176], ["N", 0.128, 0.0309, 0.6681], ["O", 0.2918, 0.7414, 0.8709], ["O", 0.7568, 0.2337, 0.787], ["O", 0.5494, 0.4452, 0.5335], ["O", 0.47, 0.1422, 0.9475], ["Hf", 0.6839, 0.3904, 0.8055], ["Ga", 0.9344, 0.9199, 0.7456], ["Hf", 0.325, 0.2413, 0.5759], ["N", 0.8856, 0.0884, 0.5424], ["N", 0.5699, 0.5184, 0.7976], ["Ga", 0.8809, 0.2067, 0.7573], ["O", 0.3363, 0.2797, 0.6905], ["O", 0.7862, 0.6743, 0.8153], ["O", 0.421, 0.0401, 0.6931], ["N", 0.5697, 0.6441, 0.6592], ["O", 0.6247, 0.8945, 0.6543], ["Ga", 0.3614, 0.4504, 0.6232], ["Ga", 0.4351, 0.457, 0.7897], ["O", 0.7397, 0.6585, 0.889], ["O", 0.9942, 0.6212, 0.8962], ["N", 0.5514, 0.7827, 0.8322], ["O", 0.816, 0.5506, 0.671], ["N", 0.9978, 0.3218, 0.557], ["Hf", 0.2808, 0.5347, 0.5402], ["O", 0.7699, 0.4779, 0.9412], ["O", 0.5694, 0.8189, 0.932], ["Hf", 0.8418, 0.7439, 0.5644], ["Ga", 0.6327, 0.4649, 0.9128], ["Hf", 0.5568, 0.0779, 0.7262], ["Hf", 0.4065, 0.8587, 0.6967], ["Hf", 0.6643, 0.1228, 0.8305], ["O", 0.5958, 0.1779, 0.6746], ["O", 0.4776, 0.7616, 0.5797], ["Hf", 0.082, 0.4471, 0.9092], ["N", 0.7156, 0.9682, 0.9445], ["O", 0.4071, 0.4363, 0.9756], ["N", 0.0835, 0.8317, 0.8662], ["Ga", 0.2348, 0.9965, 0.5254], ["O", 0.3656, 0.8829, 0.8001], ["O", 0.921, 0.421, 0.4775], ["O", 0.704, 0.8789, 0.7756], ["O", 0.5295, 0.564, 0.8941], ["Hf", 0.8361, 0.0421, 0.9086], ["N", 0.0203, 0.086, 0.8735], ["Ga", 0.1313, 0.8014, 0.5952], ["Hf", 0.8729, 0.5649, 0.858], ["N", 0.91, 0.6011, 0.5452], ["O", 0.211, 0.9708, 0.9354], ["N", 0.6321, 0.0716, 0.5091], ["Hf", 0.2139, 0.8656, 0.7757], ["Hf", 0.6986, 0.0566, 0.6434], ["N", 0.3924, 0.3712, 0.8939], ["O", 0.2881, 0.1481, 0.6247], ["N", 0.3202, 0.5697, 0.655], ["Ga", 0.0906, 0.0549, 0.9242], ["N", 0.2339, 0.9196, 0.5814], ["O", 0.3647, 0.6734, 0.9462], ["Ga", 0.568, 0.1044, 0.5606], ["Hf", 0.728, 0.7777, 0.9351], ["Hf", 0.816, 0.3175, 0.9216], ["N", 0.244, 0.389, 0.5898], ["N", 0.2379, 0.1599, 0.533], ["O", 0.3624, 0.1749, 0.8559], ["O", 0.6725, 0.7303, 0.574], ["O", 0.7187, 0.4633, 0.8588], ["Ga", 0.1832, 0.0375, 0.6141], ["O", 0.068, 0.8507, 0.7379], ["O", 0.6628, 0.52, 0.5903], ["O", 0.3836, 0.8896, 0.9744], ["Ga", 0.5433, 0.8978, 0.7924], ["N", 0.2639, 0.9007, 0.7191], ["O", 0.0826, 0.1881, 0.4709], ["O", 0.9379, 0.0756, 0.7332], ["Ga", 0.8061, 0.6127, 0.7626], ["O", 0.9718, 0.357, 0.9478], ["O", 0.7866, 0.3507, 0.6218], ["N", 0.5471, 0.0573, 0.7914], ["O", 0.1836, 0.7005, 0.793], ["N", 0.1328, 0.3193, 0.8732], ["Ga", 0.6051, 0.8549, 0.5982], ["O", 0.4137, 0.5568, 0.585], ["O", 0.0847, 0.9963, 0.5108], ["O", 0.0617, 0.083, 0.5851], ["Ga", 0.9838, 0.9698, 0.5551], ["Hf", 0.082, 0.5894, 0.7615], ["O", 0.6082, 0.4318, 0.7082], ["O", 0.8221, 0.7168, 0.6265], ["Hf", 0.5579, 0.6157, 0.5497], ["Hf", 0.7949, 0.8546, 0.8263], ["N", 0.3378, 0.3472, 0.8031], ["O", 0.8399, 0.8439, 0.8884], ["N", 0.7579, 0.3162, 0.5405], ["Ga", 0.7057, 0.605, 0.6351], ["N", 0.3894, 0.4691, 0.7344], ["Hf", 0.6244, 0.359, 0.5777], ["O", 0.9674, 0.9628, 0.9373], ["O", 0.5729, 0.2714, 0.8322], ["Hf", 0.997, 0.1506, 0.6776], ["Ga", 0.2831, 0.3168, 0.8594], ["O", 0.7217, 0.9571, 0.5881], ["Hf", 0.8958, 0.4012, 0.6639], ["O", 0.2055, 0.543, 0.8812]]}, "structure_after_r2scan": {"lattice_angstrom": [[12.219, 0.0, 0.0], [0.0, 12.219, 0.0], [0.0, 0.0, 32.762]], "sites_fractional": [["In", 0.0218, 0.0146, 0.4465], ["In", 0.2425, 0.2446, 0.4713], ["In", 0.0367, 0.5179, 0.4552], ["In", 0.2744, 0.7284, 0.4761], ["In", 0.4843, 0.978, 0.4729], ["In", 0.7163, 0.2114, 0.484], ["In", 0.5116, 0.5001, 0.4674], ["In", 0.724, 0.7357, 0.4661], ["As", 0.1423, 0.3702, 0.4151], ["As", 0.3769, 0.1227, 0.4256], ["As", 0.1438, 0.8591, 0.4191], ["As", 0.3814, 0.6192, 0.4186], ["As", 0.6308, 0.3578, 0.4265], ["As", 0.8539, 0.1273, 0.4226], ["As", 0.6128, 0.8716, 0.4206], ["As", 0.8756, 0.6332, 0.4211], ["In", 0.9951, 0.2504, 0.3757], ["In", 0.2543, 0.0015, 0.3738], ["In", 0.001, 0.7535, 0.3726], ["In", 0.2545, 0.5033, 0.3708], ["In", 0.4996, 0.2492, 0.3754], ["In", 0.7447, 0.9967, 0.3737], ["In", 0.4974, 0.7473, 0.3716], ["In", 0.7513, 0.496, 0.3764], ["As", 0.125, 0.125, 0.3263], ["As", 0.375, 0.375, 0.3263], ["As", 0.125, 0.625, 0.3263], ["As", 0.375, 0.875, 0.3263], ["As", 0.625, 0.125, 0.3263], ["As", 0.875, 0.375, 0.3263], ["As", 0.625, 0.625, 0.3263], ["As", 0.875, 0.875, 0.3263], ["In", 0.0, 0.0, 0.2797], ["In", 0.25, 0.25, 0.2797], ["In", 0.0, 0.5, 0.2797], ["In", 0.25, 0.75, 0.2797], ["In", 0.5, 0.0, 0.2797], ["In", 0.75, 0.25, 0.2797], ["In", 0.5, 0.5, 0.2797], ["In", 0.75, 0.75, 0.2797], ["As", 0.125, 0.375, 0.2331], ["As", 0.375, 0.125, 0.2331], ["As", 0.125, 0.875, 0.2331], ["As", 0.375, 0.625, 0.2331], ["As", 0.625, 0.375, 0.2331], ["As", 0.875, 0.125, 0.2331], ["As", 0.625, 0.875, 0.2331], ["As", 0.875, 0.625, 0.2331], ["In", 0.0, 0.25, 0.1865], ["In", 0.25, 0.0, 0.1865], ["In", 0.0, 0.75, 0.1865], ["In", 0.25, 0.5, 0.1865], ["In", 0.5, 0.25, 0.1865], ["In", 0.75, 0.0, 0.1865], ["In", 0.5, 0.75, 0.1865], ["In", 0.75, 0.5, 0.1865], ["As", 0.125, 0.125, 0.1399], ["As", 0.375, 0.375, 0.1399], ["As", 0.125, 0.625, 0.1399], ["As", 0.375, 0.875, 0.1399], ["As", 0.625, 0.125, 0.1399], ["As", 0.875, 0.375, 0.1399], ["As", 0.625, 0.625, 0.1399], ["As", 0.875, 0.875, 0.1399], ["In", 0.0026, 0.9979, 0.0923], ["In", 0.2576, 0.2416, 0.0924], ["In", 0.0043, 0.4938, 0.095], ["In", 0.2442, 0.7594, 0.0918], ["In", 0.4995, 0.0023, 0.0899], ["In", 0.7512, 0.2489, 0.0923], ["In", 0.4971, 0.5046, 0.093], ["In", 0.745, 0.7551, 0.092], ["As", 0.1174, 0.3576, 0.0487], ["As", 0.3907, 0.1456, 0.0384], ["As", 0.1413, 0.8991, 0.0422], ["As", 0.3724, 0.6318, 0.0465], ["As", 0.6333, 0.388, 0.0466], ["As", 0.8716, 0.1191, 0.0441], ["As", 0.6033, 0.8584, 0.0437], ["As", 0.8849, 0.6231, 0.0492], ["In", 0.0101, 0.2289, 0.9963], ["In", 0.2815, 0.0336, 0.981], ["In", 0.0129, 0.7548, 0.008], ["In", 0.258, 0.4777, 0.0103], ["In", 0.5061, 0.3046, 0.9901], ["In", 0.7367, 0.9882, 0.0031], ["In", 0.4774, 0.7216, 0.9817], ["In", 0.742, 0.5302, 0.0006], ["O", 0.1246, 0.414, 0.7553], ["Hf", 0.5974, 0.6139, 0.8475], ["Hf", 0.1211, 0.6528, 0.8515], ["Ga", 0.0202, 0.9401, 0.8397], ["O", 0.4759, 0.3484, 0.6298], ["O", 0.1129, 0.7449, 0.9513], ["O", 0.1112, 0.1833, 0.7166], ["Hf", 0.9092, 0.6848, 0.6749], ["O", 0.8035, 0.1979, 0.8713], ["N", 0.9227, 0.8756, 0.801], ["Hf", 0.4942, 0.2941, 0.6895], ["Hf", 0.0447, 0.1615, 0.5286], ["N", 0.2709, 0.1423, 0.7613], ["Ga", 0.0465, 0.6412, 0.5407], ["N", 0.9815, 0.2532, 0.6361], ["O", 0.6129, 0.6257, 0.4947], ["O", 0.8855, 0.268, 0.71], ["O", 0.9932, 0.5643, 0.8178], ["Hf", 0.5072, 0.9495, 0.9222], ["O", 0.3902, 0.6019, 0.5128], ["Ga", 0.0745, 0.3568, 0.6082], ["Ga", 0.4247, 0.6634, 0.6351], ["O", 0.4938, 0.213, 0.7456], ["O", 0.3576, 0.7927, 0.6518], ["O", 0.6625, 0.1568, 0.5964], ["O", 0.7875, 0.8352, 0.515], ["O", 0.1578, 0.6107, 0.7117], ["O", 0.9237, 0.6025, 0.7334], ["Hf", 0.9742, 0.2221, 0.8531], ["O", 0.8004, 0.4566, 0.7898], ["Hf", 0.5426, 0.5638, 0.7214], ["O", 0.2908, 0.3645, 0.5178], ["Hf", 0.1437, 0.5904, 0.6436], ["Ga", 0.3735, 0.8663, 0.5666], ["O", 0.1829, 0.4536, 0.9515], ["Hf", 0.406, 0.162, 0.8001], ["O", 0.7605, 0.9891, 0.8474], ["Ga", 0.3874, 0.7937, 0.8421], ["Hf", 0.2691, 0.8007, 0.9243], ["Ga", 0.7493, 0.9822, 0.5311], ["O", 0.1218, 0.989, 0.7987], ["Ga", 0.1138, 0.867, 0.685], ["O", 0.9104, 0.3864, 0.8751], ["N", 0.5684, 0.0662, 0.8828], ["Ga", 0.1184, 0.1213, 0.7712], ["O", 0.4068, 0.677, 0.728], ["Hf", 0.2585, 0.0934, 0.6953], ["N", 0.1635, 0.6333, 0.5817], ["O", 0.527, 0.8761, 0.7343], ["O", 0.6782, 0.652, 0.7354], ["N", 0.3459, 0.8872, 0.5069], ["Hf", 0.6766, 0.8199, 0.7081], ["O", 0.6904, 0.9977, 0.7054], ["O", 0.8696, 0.7378, 0.963], ["O", 0.8416, 0.0872, 0.6412], ["N", 0.0213, 0.4785, 0.6447], ["O", 0.9924, 0.1934, 0.7932], ["N", 0.9852, 0.8045, 0.5659], ["Hf", 0.4699, 0.2014, 0.8991], ["O", 0.3856, 0.8885, 0.8862], ["Hf", 0.8778, 0.4157, 0.5326], ["N", 0.0669, 0.7472, 0.6511], ["Hf", 0.2531, 0.3186, 0.7444], ["O", 0.4932, 0.9615, 0.5791], ["O", 0.1191, 0.1289, 0.9659], ["N", 0.5969, 0.2931, 0.9311], ["O", 0.8211, 0.1477, 0.9476], ["O", 0.6457, 0.6545, 0.9771], ["N", 0.8401, 0.8144, 0.7021], ["O", 0.4762, 0.2231, 0.5602], ["N", 0.1479, 0.6004, 0.4985], ["Hf", 0.8504, 0.2047, 0.5917], ["Ga", 0.3041, 0.57, 0.7131], ["Hf", 0.3316, 0.4934, 0.9191], ["Hf", 0.978, 0.7799, 0.9169], ["N", 0.1139, 0.0163, 0.6643], ["O", 0.2784, 0.7108, 0.8676], ["O", 0.7438, 0.217, 0.7867], ["O", 0.5447, 0.4353, 0.5311], ["O", 0.4225, 0.0928, 0.9427], ["Hf", 0.6676, 0.3685, 0.8067], ["Ga", 0.911, 0.8987, 0.7442], ["Hf", 0.3117, 0.2389, 0.5708], ["N", 0.8763, 0.0741, 0.5397], ["N", 0.5582, 0.5008, 0.7958], ["Ga", 0.8669, 0.1866, 0.7568], ["O", 0.3244, 0.2535, 0.6913], ["O", 0.7726, 0.6559, 0.8155], ["O", 0.4085, 0.0177, 0.6963], ["N", 0.5631, 0.6398, 0.6642], ["O", 0.6184, 0.8769, 0.6508], ["Ga", 0.3522, 0.4377, 0.6252], ["Ga", 0.4216, 0.4363, 0.79], ["O", 0.7264, 0.6355, 0.8883], ["O", 0.9798, 0.5999, 0.8941], ["N", 0.5365, 0.7604, 0.829], ["O", 0.8029, 0.5312, 0.672], ["N", 0.9883, 0.3046, 0.5577], ["Hf", 0.2708, 0.5173, 0.542], ["O", 0.7479, 0.4508, 0.9429], ["O", 0.5556, 0.7864, 0.9256], ["Hf", 0.8309, 0.7269, 0.564], ["Ga", 0.6111, 0.4399, 0.9133], ["Hf", 0.5476, 0.0582, 0.7262], ["Hf", 0.3814, 0.8402, 0.7068], ["Hf", 0.6525, 0.1075, 0.8334], ["O", 0.5825, 0.158, 0.6744], ["O", 0.4611, 0.7465, 0.5832], ["Hf", 0.0671, 0.4249, 0.9083], ["N", 0.7035, 0.9378, 0.9434], ["O", 0.3974, 0.4358, 0.9743], ["N", 0.0755, 0.8104, 0.8658], ["Ga", 0.223, 0.9809, 0.5243], ["O", 0.3351, 0.8485, 0.7932], ["O", 0.918, 0.4078, 0.4779], ["O", 0.7004, 0.8559, 0.7736], ["O", 0.5094, 0.5404, 0.8928], ["Hf", 0.8212, 0.0186, 0.9076], ["N", 0.9965, 0.0648, 0.8749], ["Ga", 0.1214, 0.7862, 0.5953], ["Hf", 0.8557, 0.5384, 0.8561], ["N", 0.9, 0.5861, 0.5444], ["O", 0.2002, 0.9541, 0.9315], ["N", 0.6236, 0.0605, 0.5081], ["Hf", 0.179, 0.8469, 0.7753], ["Hf", 0.6868, 0.039, 0.6428], ["N", 0.3709, 0.3466, 0.8953], ["O", 0.2779, 0.1381, 0.6199], ["N", 0.3136, 0.56, 0.6559], ["Ga", 0.0746, 0.0346, 0.9251], ["N", 0.224, 0.9034, 0.58], ["O", 0.3443, 0.6579, 0.9446], ["Ga", 0.5576, 0.0939, 0.5597], ["Hf", 0.7173, 0.7583, 0.9346], ["Hf", 0.8, 0.2939, 0.9233], ["N", 0.2295, 0.3798, 0.5952], ["N", 0.2258, 0.1415, 0.5313], ["O", 0.3459, 0.1513, 0.8555], ["O", 0.6585, 0.7188, 0.5699], ["O", 0.6982, 0.4375, 0.861], ["Ga", 0.1762, 0.0281, 0.6112], ["O", 0.0452, 0.8304, 0.7342], ["O", 0.6432, 0.5074, 0.5927], ["O", 0.3803, 0.8751, 0.9661], ["Ga", 0.5524, 0.8787, 0.7921], ["N", 0.2358, 0.903, 0.7201], ["O", 0.0742, 0.1735, 0.4694], ["O", 0.9163, 0.0547, 0.7317], ["Ga", 0.7943, 0.5915, 0.7637], ["O", 0.9563, 0.3304, 0.9474], ["O", 0.7772, 0.3361, 0.6207], ["N", 0.5393, 0.0368, 0.7921], ["O", 0.1598, 0.6785, 0.7913], ["N", 0.1143, 0.2964, 0.8718], ["Ga", 0.595, 0.8415, 0.5957], ["O", 0.4036, 0.539, 0.585], ["O", 0.0737, 0.9766, 0.5082], ["O", 0.0517, 0.0658, 0.5823], ["Ga", 0.9742, 0.9527, 0.553], ["Hf", 0.0667, 0.5623, 0.7607], ["O", 0.5932, 0.4143, 0.707], ["O", 0.8105, 0.6942, 0.6254], ["Hf", 0.5414, 0.6013, 0.5512], ["Hf", 0.7867, 0.8323, 0.8256], ["N", 0.326, 0.3263, 0.8035], ["O", 0.8301, 0.823, 0.8873], ["N", 0.7485, 0.3029, 0.5399], ["Ga", 0.6913, 0.5866, 0.6381], ["N", 0.3777, 0.4468, 0.7339], ["Hf", 0.6115, 0.3459, 0.5764], ["O", 0.9551, 0.9396, 0.9383], ["O", 0.5571, 0.2531, 0.8317], ["Hf", 0.9833, 0.1293, 0.6771], ["Ga", 0.266, 0.295, 0.8588], ["O", 0.713, 0.9432, 0.5864], ["Hf", 0.8839, 0.3834, 0.6643], ["O", 0.1894, 0.5172, 0.8785]]}, "definitions": "The barrier for holes is the channel's valence edge less the insulator's, and that for electrons is the insulator's conduction edge less the channel's. By our own rule, the glass's valence edge passes over one filled level for every 20 anions, which in oxides usually puts it 0.2 to 0.7 eV under the highest, and with nitrogen can put it further. Its conduction edge passes over up to as many empty levels that are spread over fewer than ten atoms.", "run_times": ["r²SCAN and HSE06 on the channel's crystal in our DFT code (8 atoms): 52 s on 16 vCPUs (AMD EPYC).", "melt, quench and vibrations of the glass with PET-MAD, 6 runs (110 atoms): 937 to 1,235 s each on 4 vCPUs (Intel Xeon).", "r²SCAN relaxation of the glass in our DFT code, 6 runs (110 atoms): 159 to 661 s each on 16 vCPUs (AMD EPYC, Intel Xeon).", "levels of the glass in our DFT code, once with HSE06 and twice with dielectric-dependent PBE0, 6 runs (110 atoms): 504 to 989 s each on 16 vCPUs (AMD EPYC, Intel Xeon).", "melt and quench of the insulator on the channel with PET-MAD, 10 runs (265 atoms): 1,214 to 2,891 s each on 16 vCPUs (AMD EPYC).", "r²SCAN relaxation of the stack in our DFT code, 10 runs (265 atoms): 368 to 1,745 s each on 16 vCPUs (AMD EPYC, Intel Xeon)."]}